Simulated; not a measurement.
{"formula": "BiMgTaO5", "space_group": "P2_1/c", "property": "band gap", "method": {"name": "HSE06, without phonons or spin–orbit coupling, but for the values that name the coupling", "program": "dft"}, "notes": ["HSE06's band edges were sought on its k-mesh, at points where the ground state's bands lie at or near their edges, and where its own levels pointed to a narrower gap. So a place that symmetry doesn't fix is usually taken from those bands, and is only rough.", "The change that spin–orbit coupling makes to the gap is from HSE06 made self-consistent with it.", "HSE06's band edges weren't searched for again with the coupling, so its gap with that may really be narrower.", "Coordinates of k are in the reciprocal axes of the conventional cell."], "caution": "The crystal's structure or ground state is in some doubt; see the notes after the results.", "values": {"band_gap_eV": 4.85, "gap_type": "indirect", "valence_top_at": "near k = (0.27, 0, −0.38)", "conduction_bottom_at": "Γ", "least_direct_gap_eV": 4.93, "least_direct_gap_at": "near k = (0.1, 0.02, −0.32)", "band_gap_with_spin_orbit_eV": 4.59, "least_direct_gap_with_spin_orbit_eV": 4.64}, "structure": {"cell": {"a": 5.346, "b": 11.877, "c": 8.242, "beta": 112.66}, "sites": [["Bi", "4e", 0.0598, 0.0937, 0.1671], ["Mg", "4e", 0.4507, 0.0783, 0.8301], ["Ta", "4e", 0.1843, 0.6427, 0.9691], ["O", "4e", 0.1704, 0.1762, 0.6514], ["O", "4e", 0.2208, 0.5632, 0.173], ["O", "4e", 0.2396, 0.0244, 0.9845], ["O", "4e", 0.3041, 0.5601, 0.8182], ["O", "4e", 0.3257, 0.7127, 0.5194]], "relaxed_in": "r²SCAN", "starting_structure": "a calculated one from the Materials Project"}, "ground_state": {"method": "r²SCAN", "program": "dft", "energy_above_hull_meV_per_atom": 90, "band_gap_eV": 4.1, "band_gap_with_spin_orbit_eV": 3.84, "magnetic_order": "none"}, "notes_on_the_results": {"notes": ["The remaining notes are on the crystal's structure and ground state.", "Another structure of this formula, one from the Materials Project in space group Pbca, lies 50 meV per atom below the crystal.", "The ground state's band edges weren't searched for again with spin–orbit coupling, so its gap with that may be too wide."], "on_the_method": {"known_error": "In our tests on 35 oxides of early transition metals to which it gave over 4 eV, HSE06's gap was always wider than the measured one, mostly an edge of absorption, by 1.0 eV on average."}}, "run_times": {"this_property": ["HSE06 single point with band energies, 2 runs (32 atoms, 12 k-points): 24 s (bands at 2 k-points) and 38 s (bands at 10 k-points) on 16 vCPUs.", "HSE06+SOC single point with band energies (32 atoms, 12 k-points, bands at 2 k-points): 1.9 min on 32 vCPUs (AMD EPYC).", "Together these used 77 vCPU-minutes."]}}